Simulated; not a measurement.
{"formula": "CrTiSbO6", "space_group": "P4_2nm", "property": "effective masses", "method": {"name": "r²SCAN+U without spin–orbit coupling or phonons, as the bare bands' conductivity masses, averaged over each edge's carriers at 300 K", "program": "The DFT code and BoltzTraP2 26.3.1"}, "notes": ["A carrier's mass is the harmonic mean over directions.", "The distance to the next band is the least at one k-point, among the states within 0.1 eV of the edge.", "The moments are held in their order, which a real crystal may have lost at 300 K. Another order, even of nearly the same energy, can halve or double a heavy mass.", "These masses can depend strongly on the U, and with the same U two codes differed by a quarter in one of our tests. Real carriers in such a crystal may hop as small polarons, which are left out.", "The remaining notes are on the crystal's structure and ground state.", "In our tests on oxides, the gap in r²SCAN with a U missed measured ones by 0.5 eV on average, and was about as often too wide as too narrow.", "r²SCAN+U can choose the wrong magnetic order, or give one to a crystal that really has none."], "caution": "Some of these results are doubtful; see the notes after them.", "structure": {"cell": {"a": 4.607, "c": 9.083}, "sites": [["Cr", "2a", 0, 0, 0], ["Ti", "2a", 0, 0, 0.3299], ["Sb", "2a", 0, 0, 0.6663], ["O", "4c", 0.1941, 0.1941, 0.4986], ["O", "4c", 0.1945, 0.1945, 0.1693], ["O", "4c", 0.1961, 0.1961, 0.8324]], "relaxed_in": "r²SCAN+U (U = 1 eV on Cr and 1.4 eV on Ti)", "starting_structure": "a calculated one from the Materials Project"}, "values": {"electron_mass_mₑ": 3.3, "electron_masses_by_direction_mₑ": {"in the ab plane": 5.1, "along c": 2.0}, "electron_density_of_states_mass_mₑ": 3.5, "effective_density_of_conduction_states_at_300_K_per_cm3": 1.6e+20, "distance_to_the_next_conduction_band_of_its_spin_eV": 0.07, "hole_mass_mₑ": 11, "hole_masses_by_direction_mₑ": {"in the ab plane": 10, "along c": 14}, "hole_density_of_states_mass_mₑ": 15, "effective_density_of_valence_states_at_300_K_per_cm3": 1.5e+21, "distance_to_the_next_valence_band_of_its_spin_eV": 0.0}, "ground_state": {"method": "r²SCAN+U", "program": "dft", "energy_above_hull_meV_per_atom": 2, "magnetic_order": "antiferromagnetic"}, "notes_on_the_results": {"notes": ["The magnetic cell is twice as large as the crystal's primitive cell. That folds the bands, so the next band can be the same one, brought from another wavevector."], "on_the_method": {"known_error": "We have no test on magnets or on bands as narrow as its electrons' and holes', whose masses depend strongly on the functional and the U, and whose real carriers often hop as small polarons."}}, "run_times": {"this_property": ["r²SCAN+U single point with band energies, 6 runs (36 atoms, 100 k-points, spin-polarised): from 33 s (bands at 1 k-point) to 5.5 min (bands at 320 k-points) on 16 vCPUs (AMD EPYC), summing to 16 min.", "BoltzTraP2, band interpolation and Boltzmann transport (36 atoms, 18 bands, 178 irreducible k-points): 6 s on 4 vCPUs (AMD EPYC).", "Together these used 4.2 vCPU-hours."]}}